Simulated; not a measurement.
{"formula": "CaBeAsH", "space_group": "R-3m", "property": "electric field gradients and quadrupole couplings", "method": {"name": "r²SCAN", "program": "dft", "known_error": "In our tests on 74 crystals, 83 quadrupole couplings of various elements lay typically 10% from the measured ones, and within 25% four times in five, though small ones can be far off."}, "notes": ["The gradients are for atoms at rest. Vzz is the tensor's principal value of largest size. A coupling is the size of eQVzz/h, for the isotope's tabulated quadrupole moment Q (Stone, IAEA, INDC(NDS)-0833, 2021). A site's number counts its element's sites in the structure's order.", "Our tests had no ²H."], "values": {"sites": {"Ca1": {"Vzz_1e21_V_per_m2": -0.14, "asymmetry": 0.0, "isotope": "43Ca", "quadrupole_coupling_size_MHz": 0.138, "highest_NQR_line_MHz": 0.03}, "Ca2": {"Vzz_1e21_V_per_m2": -2.94, "asymmetry": 0.0, "isotope": "43Ca", "quadrupole_coupling_size_MHz": 2.9, "highest_NQR_line_MHz": 0.621}, "Be": {"Vzz_1e21_V_per_m2": 0.023, "asymmetry": 0.0, "isotope": "9Be", "quadrupole_coupling_size_MHz": 0.03, "highest_NQR_line_MHz": 0.015}, "As": {"Vzz_1e21_V_per_m2": -6.67, "asymmetry": 0.0, "Vzz_axis": "along c", "isotope": "75As", "quadrupole_coupling_size_MHz": 50.1, "highest_NQR_line_MHz": 25.1}, "H": {"Vzz_1e21_V_per_m2": 0.54, "asymmetry": 0.0, "isotope": "2H", "quadrupole_coupling_size_MHz": 0.038, "highest_NQR_line_MHz": 0.028}}}, "structure": {"cell": {"a": 3.881, "c": 28.887}, "sites": [["Ca", "3a", 0, 0, 0], ["Ca", "3b", 0, 0, 0.5], ["Be", "6c", 0, 0, 0.2446], ["As", "6c", 0, 0, 0.4003], ["H", "6c", 0, 0, 0.1924]], "relaxed_in": "r²SCAN", "starting_structure": "a calculated one from the Alexandria database"}, "ground_state": {"method": "r²SCAN", "program": "dft", "energy_above_hull_meV_per_atom": 46, "magnetic_order": "none"}, "notes_on_the_results": {"notes": ["By Löwdin's projections, As's p orbital along the axis of Vzz holds 1.43 electrons, and the two across it 1.23 each on average. These counts move charge from anions to cations, so they compare only between sites with like neighbours, and to about 0.03 electron. In our tests an imbalance of under 0.2 electron followed the gradient poorly.", "The remaining notes are on the crystal's structure and ground state.", "The crystal lies 46 meV per atom above another structure of this formula, one from our own calculations in space group P3m1.", "At its size, the gap in r²SCAN is typically 20 to 40% too narrow, by our tests, and can be under half the real one."]}, "run_times": {"this_property": ["r²SCAN single point with electric field gradients (8 atoms, 432 k-points): 9 s on 4 vCPUs (Intel Xeon).", "r²SCAN single point (8 atoms, 432 k-points): 6 s on 4 vCPUs (AMD EPYC).", "Together these used 60 vCPU-seconds."]}}